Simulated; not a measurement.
{"formula": "Ba2AgP2", "space_group": "C2/m", "property": "effective masses", "method": {"name": "r²SCAN+rVV10 without spin–orbit coupling or phonons, as the bare bands' conductivity masses, averaged over each edge's carriers at 300 K", "program": "The DFT code and BoltzTraP2 26.3.1", "known_error": "Our tests don't cover masses that fail their checks, or that are from a gap under 0.1 eV."}, "caution": "Some of these results are doubtful; see the notes after them.", "structure": {"cell": {"a": 11.709, "b": 4.44, "c": 11.238, "beta": 109.41}, "sites": [["Ba", "4i", 0.0872, 0, 0.408], ["Ba", "4i", 0.2995, 0, 0.8516], ["Ag", "4i", 0.426, 0, 0.1748], ["P", "4i", 0.0401, 0, 0.9216], ["P", "4i", 0.3446, 0, 0.3568]], "relaxed_in": "r²SCAN+rVV10", "starting_structure": "a calculated one from the Alexandria database"}, "values": {"electron_mass_mₑ": null, "hole_mass_mₑ": null}, "ground_state": {"method": "r²SCAN+rVV10", "program": "dft", "energy_above_hull_meV_per_atom": 50, "magnetic_order": "none"}, "notes_on_the_results": {"notes": ["Carrier masses, by BoltzTraP2 on the DFT code's bands in r²SCAN+rVV10 without spin–orbit coupling, whose gap is 0.09 eV. They are averaged over the carriers in all of a band edge's valleys at 300 K, with one relaxation time. Below, k is in the reciprocal axes of the conventional cell. The figures in these notes are only a guide, and aren't given as values.", "Electrons, whose edge lies at the zone-boundary point k = (1, 0, 0): 0.30 mₑ along b, 0.50 at 11° from [101] and 0.97 at 8° from [10−1], with a harmonic mean of 0.47. Their density-of-states mass, with all bands and valleys, is 0.50 mₑ. At the edge's own wavevector, the next band lies 0.83 eV higher. Among the states within 0.1 eV of the edge, that vertical distance falls to about 0.66 eV.", "Holes, whose edge lies at the zone-boundary point k = (1, 0, 0): 0.13 mₑ along b, 0.50 at 3° from c and 0.78 at 3° from the normal to the bc plane, with a harmonic mean of 0.28. Their density-of-states mass, with all bands and valleys, is 0.35 mₑ. At the edge's own wavevector, the next band lies 0.92 eV lower. Among the states within 0.1 eV of the edge, that vertical distance falls to about 0.82 eV.", "With a gap under 0.1 eV the masses are unsure, since a slight error in the levels could close it, or change a light mass greatly.", "The remaining notes are on the crystal's structure and ground state.", "In r²SCAN+rVV10, a gap as narrow as this crystal's is often half the real one, or less."]}, "run_times": {"this_property": ["r²SCAN+rVV10 single point with band energies, 6 runs (10 atoms, 180 k-points): from 9 s (bands at 58 k-points) to 22 s (bands at 320 k-points) on 16 vCPUs, summing to 93 s.", "BoltzTraP2, band interpolation and Boltzmann transport (10 atoms, 3 bands, 651 irreducible k-points): 32 s on 4 vCPUs (AMD EPYC).", "Together these used 27 vCPU-minutes."]}}